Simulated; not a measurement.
{"formula": "C8H16Au2N8Zn", "space_group": "C2/m", "property": "band gap", "method": {"name": "HSE06, without phonons or spin–orbit coupling, but for the values that name the coupling", "program": "dft", "known_error": "In our tests on 150 semiconductors to which it gave 1 to 4 eV, HSE06 missed the measured gap by 0.3 eV on average, and was up to about 1 eV too narrow in ionic ones."}, "notes": ["The change that spin–orbit coupling makes to the gap is from HSE06 made self-consistent with it.", "In our tests on 16 gaps under 4 eV, HSE06 with the coupling was 0.2 eV narrower than measured on average, and it can be 1 eV narrower in an ionic crystal."], "values": {"band_gap_eV": 2.71, "gap_type": "direct", "valence_top_at": "Γ", "conduction_bottom_at": "Γ", "least_direct_gap_eV": 2.71, "band_gap_with_spin_orbit_eV": 2.52, "least_direct_gap_with_spin_orbit_eV": 2.52}, "structure": {"cell": {"a": 10.383, "b": 13.021, "c": 6.194, "beta": 121.41}, "sites": [["Zn", "2a", 0, 0, 0], ["Au", "2b", 0, 0.5, 0], ["Au", "2d", 0, 0.5, 0.5], ["C", "4h", 0, 0.3479, 0.5], ["C", "4i", 0.2842, 0, 0.8949], ["C", "8j", 0.0847, 0.2156, 0.0929], ["N", "4h", 0, 0.2587, 0.5], ["N", "4i", 0.1615, 0, 0.8541], ["N", "8j", 0.1234, 0.1226, 0.2502], ["H", "8j", 0.0913, 0.1328, 0.3788], ["H", "8j", 0.119, 0.2859, 0.206], ["H", "8j", 0.1433, 0.2122, -0.0107], ["H", "8j", 0.2368, 0.1114, 0.3484]], "relaxed_in": "r²SCAN+rVV10", "starting_structure": "a measured one from the Crystallography Open Database"}, "ground_state": {"method": "r²SCAN+rVV10", "program": "dft", "energy_above_hull_meV_per_atom": 156, "band_gap_eV": 2.09, "band_gap_with_spin_orbit_eV": 1.92, "magnetic_order": "none"}, "notes_on_the_results": {"notes": ["The remaining notes are on the crystal's structure and ground state.", "Its volume ends 7% smaller than in the measured structure from which it began. The calculation leaves out thermal and zero-point expansion."]}, "run_times": {"this_property": ["HSE06 single point with band energies (35 atoms, 24 k-points, bands at 3 k-points): 30 s on 16 vCPUs (AMD EPYC).", "HSE06 single point (35 atoms, 12 k-points): 12 s on 16 vCPUs (AMD EPYC).", "HSE06+SOC single point (35 atoms, 12 k-points): 72 s on 16 vCPUs (AMD EPYC).", "Together these used 30 vCPU-minutes."]}}